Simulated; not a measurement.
{"formula": "Ti5TaRh4", "space_group": "P4/mmm", "property": "plasma frequency and Fermi velocity", "method": {"name": "r²SCAN", "program": "The DFT code and BoltzTraP2 26.3.1", "known_error": "In our tests on 28 metals, its plasma frequencies missed the measured ones by 13% in the median and were mostly too high, most of all in the magnets Fe and FeSn, at 1.7 and 2.6 times the measured."}, "notes": ["BoltzTraP2 interpolated the bands from 2189 irreducible k-points. The sums over the Fermi surface are at 300 K, without spin–orbit coupling. The plasma frequency is Drude's, unscreened. All electrons are taken to have one mean free path λ, which isn't calculated. Correlations that make electrons heavier are left out."], "values": {"plasma_frequency_eV": 4.46, "rms_fermi_velocity_1e5_m_per_s": 3.56, "resistivity_times_mean_free_path_1e-16_ohm_m2": 9.22, "lowest_plasma_frequency_eV": 1.95, "highest_plasma_frequency_eV": 5.28, "resistivity_times_mean_free_path_along_best_axis_1e-16_ohm_m2": 6.63, "resistivity_times_mean_free_path_along_worst_axis_1e-16_ohm_m2": 42.4}, "structure": {"cell": {"a": 3.128, "c": 15.575}, "sites": [["Ti", "1a", 0, 0, 0], ["Ti", "2g", 0, 0, 0.1931], ["Ti", "2g", 0, 0, 0.3898], ["Ta", "1d", 0.5, 0.5, 0.5], ["Rh", "2h", 0.5, 0.5, 0.0967], ["Rh", "2h", 0.5, 0.5, 0.2878]], "relaxed_in": "r²SCAN", "starting_structure": "a calculated one from the Alexandria database"}, "ground_state": {"method": "r²SCAN", "program": "dft", "energy_above_hull_meV_per_atom": 40, "magnetic_order": "none"}, "notes_on_the_results": {"notes": ["The plasma frequency is 5.28 eV in the ab plane and 1.95 along c, with a root mean square of 4.46. On their own k-mesh, these sums have 0.92 states per eV and atom at the Fermi level.", "The resistivity times λ is 6.63 × 10⁻¹⁶ Ω m² in the ab plane and 42.4 along c, with a harmonic mean of 9.22."]}, "run_times": {"this_property": ["r²SCAN single point with band energies (10 atoms, 324 k-points, bands at 63 k-points): 17 s on 4 vCPUs (AMD EPYC).", "r²SCAN single point with band energies, 9 runs (10 atoms, 324 k-points): from 11 s (bands at 144 k-points) to 24 s (bands at 1,094 k-points) on 16 vCPUs (AMD EPYC), summing to 2.6 min.", "BoltzTraP2, band interpolation and Boltzmann transport, 5 runs (10 atoms, 11 bands): from 5 s (63 irreducible k-points) to 46 s (2,189 irreducible k-points) on 4 vCPUs (AMD EPYC), summing to 71 s.", "Together these used 47 vCPU-minutes."]}}